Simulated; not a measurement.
{"formula": "Pt2Zn3", "space_group": "Fdd2", "property": "orbital make-up of the electronic states", "method": {"name": "r²SCAN, with Löwdin's projections of the states", "program": "our DFT code", "known_error": "In our tests on 61 crystals, our DFT code and VASP agreed within 0.05 eV on a centre and 1 point on a share nine times in ten, but another choice of orbitals often changes a share by 10 to 60% of itself, and typically moves a centre by 0.1 eV, or by 0.3 for an early metal's d and 0.7 for a metal's p."}, "notes": ["Our DFT code projects the states on free atoms' orbitals, made orthogonal by Löwdin's method, and our own script averages over energy, so counts and shares are approximate.", "A shell's centre is the mean energy of the middle 80% of its filled states, over all its element's atoms, and its marks are the means around their 10% and 90% points. Its count includes its share of the bonds, so a formally empty shell has one too.", "In our tests against measurement (in arXiv:1505.05245 and arXiv:2007.11150), r²SCAN put the d states of Zn and Cd 1.6 to 3.2 eV too high.", "Energies are from the Fermi level, and states are counted down to −12 eV, or −17 for Zn 3d. A shell may have gaps between its marks, so its centre is a mean and needn't be a level. Weight in a distant band can pull a mark far out, and the centre too.", "Densities of states are of both spins, and are converged to about 5%, except beside narrow peaks and in dips. Those at the Fermi level are averaged over about 0.1 eV, so beside a steep edge they take in its tail.", "These states are calculated without spin–orbit coupling, which would split Pt 5d."], "caution": "Some of these results are doubtful; see the notes after them.", "values": {"filled_shells": {"Pt 5d": {"electrons_per_atom": 9.4, "centre_eV": -3.24, "lower_mark_eV": -5.9, "upper_mark_eV": -1.5}, "Zn 3d": {"electrons_per_atom": 10.0, "centre_eV": -7.39, "lower_mark_eV": -8.0, "upper_mark_eV": -6.5}}, "states_at_the_fermi_level_per_eV_per_atom": 0.28, "mean_states_per_eV_per_atom_in_ranges_from_the_fermi_level": {"−1.5 to 0 eV": 0.44, "−0.3 to 0 eV": 0.3, "0 to 0.3 eV": 0.24, "0 to 1.5 eV": 0.21}, "shares_at_the_fermi_level_percent": {"Pt 5d": 30, "Zn 3d": 2, "the rest": 68}, "states_at_the_fermi_level_per_eV_per_atom_of_its_element": {"Pt 5d": 0.21, "Zn 3d": 0.008}}, "structure": {"cell": {"a": 8.663, "b": 12.888, "c": 5.118}, "sites": [["Pt", "16b", 0.0248, 0.1997, 0], ["Zn", "8a", 0, 0, 0.0651], ["Zn", "16b", 0.0445, 0.1024, 0.5498]], "relaxed_in": "r²SCAN", "starting_structure": "a calculated one from the Alexandria database"}, "ground_state": {"method": "r²SCAN", "program": "our DFT code", "energy_above_hull_meV_per_atom": 68, "magnetic_order": "none"}, "notes_on_the_results": {"notes": ["Within 1.5 eV of the Fermi level the density of states, per eV and atom and averaged over about 0.1 eV, is highest (0.89) at the lower end of that range. Within 1.5 eV of the Fermi level it is lowest (0.16) at +1.45 eV.", "The rest of the states lies in shells that aren't named, such as most elements' outer s, or in no orbital, as between the atoms. At the Fermi level it is so large that the named shells are a poor description. Most metals' empty p shells aren't projected on, so their neighbours' counts and shares take in part of that weight.", "The remaining notes are on the crystal's structure and ground state.", "Another structure of this formula, one from Alexandria in space group C2/m, lies 6 meV per atom below the crystal."]}, "run_times": {"this_property": ["Our DFT code, r²SCAN single point with density of states (10 atoms, 9×9×9 k-mesh, 16×16×16 k-mesh for the density of states): 1.9 min on 16 vCPUs (Intel Xeon)."]}}